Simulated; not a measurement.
{"formula": "Ca2InRuO6", "space_group": "P2_1/c", "property": "relaxed structure and formation energy", "method": {"name": "r²SCAN", "program": "dft", "known_error": "On oxides and halides in our tests, it missed measured formation enthalpies by 0.07 eV per atom and volumes by 1% on average. Its competing phases and elements may have used one too. Put on one zero, their energies agreed within 0.13 meV per atom in nine of ten, but about one magnetic run in fifty ended in another state."}, "notes": ["A learned potential took the relaxation's first steps, and DFT finished it. No distortion of lower symmetry was looked for, except any that an order of spins or orbitals brings, so the crystal may be unstable against one.", "The hull is built from a list of measured and predicted phases of these elements, in the same method. Most of those were relaxed by a learned potential and then loosely by DFT, which in a few left the potential's cell as it was.", "In our tests the cohesive energies of 22 transition metals missed by 0.4 eV per atom on average, and a compound carries its elements' errors in proportion.", "A label such as O1 counts that element's sites, in the structure's order.", "Our list of phases has no other structure of this formula, so none was compared.", "Its gap is called direct or indirect in the zone of the magnetic cell, which is twice as large as the crystal's primitive cell and folds its bands.", "The calculation leaves out spin–orbit coupling, which is strong on Ru, and can change or remove the moments, and with them the order and any gap.", "r²SCAN can choose the wrong magnetic order, or give one to a crystal that really has none."], "caution": "Some of these results are doubtful; see the notes after them.", "values": {"formation_energy_eV_per_atom": -2.235, "energy_above_hull_meV_per_atom": 0, "cohesive_energy_eV_per_atom": 5.23, "band_gap_eV": 1.23, "gap_is_direct": false, "least_direct_gap_eV": 1.3, "density_g_per_cm3": 5.36, "volume_Å3_per_atom": 12.14, "magnetic_order": "antiferromagnetic", "kind_of_order_is_decided_in_this_method": true, "net_moment_μB_per_formula_unit": 0.0, "dimensions_of_bonding": 3, "is_polar": false, "nearest_neighbours_Å": {"Ru–O": 1.95, "In–O": 2.15, "Ca–O": 2.31}, "neighbours": {"Ca": "8 O at 2.31 to 2.80 Å [1 more O at 3.27 Å]", "In": "6 O (4 at 2.15 and 2 at 2.16 Å) [InO₆ octahedron]", "Ru": "6 O (2 at 1.95 and 4 at 1.96 Å) [RuO₆ octahedron]", "O1": "1 Ru at 1.96 Å, 1 In at 2.15 Å and 2 Ca at 2.31 and 2.38 Å", "O2": "1 Ru at 1.95 Å, 1 In at 2.15 Å and 3 Ca (1 at 2.34, 1 at 2.60 and 1 at 2.76 Å)", "O3": "1 Ru at 1.96 Å, 1 In at 2.16 Å and 3 Ca (1 at 2.35, 1 at 2.56 and 1 at 2.80 Å)"}, "shortest_distances_of_other_pairs_Å": {"Ca–In": 3.17, "Ca–Ru": 3.19, "Ca–Ca": 3.82, "In–Ru": 3.91}, "lowest_mixture_of_other_formulas": [{"formula": "Ca4Ru2O9", "space_group": "P2_1/c", "share_of_atoms": 0.75, "formation_energy_eV_per_atom": -2.36, "structure_is_by_analogy": true}, {"formula": "In2O3", "space_group": "Ia-3", "share_of_atoms": 0.25, "formation_energy_eV_per_atom": -1.851, "structure_is_from": "the Materials Project"}], "energy_above_that_mixture_meV_per_atom": -2}, "structure": {"cell": {"a": 5.462, "b": 5.677, "c": 9.534, "beta": 124.8}, "sites": [["Ca", "4e", 0.2644, 0.0587, 0.7486], ["In", "2a", 0, 0, 0], ["Ru", "2d", 0.5, 0, 0.5], ["O", "4e", 0.1575, 0.039, 0.2628], ["O", "4e", 0.2611, 0.6884, 0.0516], ["O", "4e", 0.3756, 0.2138, 0.0585]], "relaxed_in": "r²SCAN", "before_relaxation": {"source": "a calculated one from the Alexandria database", "space_group": "P2_1/c", "cell": {"a": 5.525, "b": 5.749, "c": 9.649, "beta": 124.75}, "sites": [["Ca", "4e", 0.2641, 0.0592, 0.7481], ["In", "2a", 0, 0, 0], ["Ru", "2d", 0.5, 0, 0.5], ["O", "4e", 0.1542, 0.042, 0.2628], ["O", "4e", 0.2611, 0.6875, 0.0529], ["O", "4e", 0.3792, 0.2131, 0.0609]]}}, "notes_on_the_results": {"notes": ["Through its 8 O, Ca shares faces with 1 In and 1 Ru, edges with 4 Ca, 2 In and 2 Ru, and corners with 6 Ca, 1 In and 1 Ru. Through its 6 O, In shares faces with 2 Ca, edges with 4 Ca, and corners with 2 Ca and 6 Ru. Through its 6 O, Ru shares faces with 2 Ca, edges with 4 Ca, and corners with 2 Ca and 6 In.", "The formation energy is relative to fcc Ca, tetragonal In, hcp Ru and O₂ molecules.", "Without a U, the gap in r²SCAN of a compound with moments on an open d shell can be several times too narrow."]}, "run_times": {"relaxation_and_ground_state": ["The learned potential PET-MAD, first guess at the structure, which DFT may not use (20 atoms): 13 s on 4 vCPUs (AMD EPYC).", "r²SCAN single point, 6 runs (20 atoms): from 9 s (36 k-points, light settings) to 20 s (36 k-points, spin-polarised) on 4 vCPUs (AMD EPYC), summing to 95 s.", "r²SCAN single point, 10 runs (spin-polarised): from 8 s (20 atoms, 36 k-points, light settings) to 41 s (40 atoms, 96 k-points) on 16 vCPUs (AMD EPYC), summing to 2.9 min.", "r²SCAN relaxation (20 atoms, 36 k-points, spin-polarised, 5 steps): 12 s on 16 vCPUs (AMD EPYC).", "r²SCAN single point with band energies, 2 runs (40 atoms, 96 k-points, spin-polarised): 66 s (bands at 33 k-points) and 94 s (bands at 92 k-points) on 16 vCPUs (AMD EPYC).", "Together these used 1.7 vCPU-hours."]}}